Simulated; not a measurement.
{"formula": "TiFeRuGe", "space_group": "F-43m", "property": "phonon spectrum", "method": {"name": "harmonic phonons by finite displacements in r²SCAN", "program": "The DFT code for the forces and phonopy 4.13 for the interpolation, with our own scripts for the force constants and sums", "known_error": "In our tests of r²SCAN on insulators without moments, the highest optical frequency at Γ, without any longitudinal shift, was typically 1.3% from the measured one (91 crystals) and the entropy at 298 K 1.2% (62), with nine in ten within about 6 and 4%, but one soft polar mode was 30% too low."}, "notes": ["The force constants are from frozen waves at 6 distinct wavevectors, on a superlattice that is at least 11 Å across.", "The LO–TO splitting is from Born charges and ε∞ found by perturbation theory with r²SCAN.", "The optical frequencies at Γ are without the shift of the longitudinal modes.", "The sums over the modes are given whether or not the crystal survives to each temperature, and leave out anharmonicity and thermal expansion.", "An instability between the calculated wavevectors could be missed, as could a weak one to a uniform strain.", "The Debye temperature is that of a Debye spectrum with the same mean frequency, and can lie far from the usual one, which rests on the sound waves.", "The dispersion's lines are in the reciprocal axes of the conventional cell, and run from Γ up to the wave that doubles the primitive cell. A point with * is interpolated, which is least sure for the lowest branches, and can make a real mode imaginary. At ζ = 0 the longitudinal modes have their shift for that direction.", "The remaining notes are on the crystal's structure and ground state.", "r²SCAN puts the magnetic metals Cr, Fe and Co too low in energy beside many of their compounds, so one that has been made can seem unstable, most of all where that element is among its competing phases.", "In an intermetallic compound, boride, carbide or silicide of a transition metal, the gap in r²SCAN can be too wide as well as too narrow."], "values": {"has_imaginary_modes": false, "highest_frequency_cm-1": 364, "optical_frequencies_at_gamma_cm-1": [224, 224, 224, 267, 267, 267, 273, 273, 273], "highest_longitudinal_frequency_at_gamma_cm-1": 350, "frequencies_at_zone_boundary_cm-1": {"L": [144, 144, 191, 191, 209, 232, 250, 250, 265, 276, 276, 315], "X": [157, 157, 176, 193, 193, 203, 217, 217, 269, 296, 296, 351]}, "dispersion_cm-1": {"(ζ, 0, 0)": {"ζ = 0": [0, 0, 0, 224, 224, 235, 267, 267, 272, 273, 273, 350], "ζ = 1/4*": [53, 53, 93, 218, 218, 229, 260, 260, 267, 278, 278, 356], "ζ = 1/2": [102, 102, 169, 204, 204, 215, 247, 247, 251, 286, 286, 364], "ζ = 3/4*": [142, 142, 185, 192, 192, 214, 230, 230, 248, 293, 293, 360], "ζ = 1": [157, 157, 176, 193, 193, 203, 217, 217, 269, 296, 296, 351]}, "(ζ, ζ, 0)": {"ζ = 0": [0, 0, 0, 224, 224, 235, 267, 267, 272, 273, 273, 350], "ζ = 1/4*": [72, 74, 127, 216, 217, 225, 256, 260, 271, 274, 279, 350], "ζ = 1/2": [126, 134, 185, 205, 219, 223, 235, 239, 259, 278, 294, 327], "ζ = 3/4*": [156, 164, 180, 195, 204, 204, 218, 231, 272, 289, 298, 331], "ζ = 1": [157, 157, 176, 193, 193, 203, 217, 217, 269, 296, 296, 351]}, "(ζ, ζ, ζ)": {"ζ = 0": [0, 0, 0, 224, 224, 235, 267, 267, 272, 273, 273, 350], "ζ = 1/8*": [46, 46, 81, 223, 223, 227, 264, 264, 272, 274, 274, 350], "ζ = 1/4*": [87, 87, 150, 217, 217, 222, 256, 256, 266, 276, 276, 344], "ζ = 3/8*": [124, 124, 193, 203, 203, 234, 251, 251, 255, 276, 276, 328], "ζ = 1/2": [144, 144, 191, 191, 209, 232, 250, 250, 265, 276, 276, 315]}}, "density_of_states": {"bin_width_cm-1": 20, "percent_of_modes": [0, 0, 0, 1, 1, 2, 4, 8, 3, 13, 15, 12, 12, 8, 11, 3, 4, 3, 0]}, "mean_frequency_cm-1": 226, "mean_frequency_by_element_cm-1": {"Ti": 269, "Fe": 232, "Ru": 205, "Ge": 200}, "debye_temperature_of_the_mean_frequency_K": 434, "widest_gap_cm-1": 0, "zero_point_energy_meV_per_atom": 42.1, "vibrational_free_energy_meV_per_atom": {"50 K": 42, "100 K": 40, "200 K": 29, "298 K": 7, "600 K": -100, "1000 K": -300}, "vibrational_entropy_J_per_K_mol_atoms": {"50 K": 0.9, "100 K": 5.4, "200 K": 16.6, "298 K": 25.1, "600 K": 41.6, "1000 K": 54.1}, "isochoric_heat_capacity_J_per_K_mol_atoms": {"50 K": 2.7, "100 K": 11.4, "200 K": 19.9, "298 K": 22.5, "600 K": 24.3, "1000 K": 24.7}, "isochoric_specific_heat_at_298_K_J_per_g_K": 0.324, "mean_on_site_force_constant_N_per_m": {"Ti": 214, "Fe": 183, "Ru": 271, "Ge": 183}, "rms_displacement_along_one_axis_at_298_K_Å": {"Ti": 0.057, "Fe": 0.058, "Ru": 0.052, "Ge": 0.06}, "rms_displacement_along_one_axis_at_0_K_Å": {"Ti": 0.038, "Fe": 0.037, "Ru": 0.03, "Ge": 0.036}}, "structure": {"cell": {"a": 5.907}, "sites": [["Ti", "4a", 0, 0, 0], ["Fe", "4c", 0.25, 0.25, 0.25], ["Ru", "4d", 0.75, 0.75, 0.75], ["Ge", "4b", 0.5, 0.5, 0.5]], "relaxed_in": "r²SCAN", "starting_structure": "a calculated one from the Open Quantum Materials Database"}, "ground_state": {"method": "r²SCAN", "program": "dft", "energy_above_hull_meV_per_atom": 84, "magnetic_order": "none"}, "notes_on_the_results": {"notes": ["The zone's boundary is listed only where a wave doubles the cell. The softest mode there has 52% of its kinetic energy on Ru, 36% on Ge and 11% on Ti, and moves the atoms mostly across the wavevector.", "The spectrum has no gap wider than 6 cm⁻¹."]}, "run_times": {"this_property": ["r²SCAN single point, 5 runs (4 atoms, 1,024 k-points): 8 to 54 s each on 4 vCPUs, summing to 2.9 min.", "r²SCAN single point, 14 runs: from 15 s (8 atoms, 512 k-points) to 62 s (16 atoms, 256 k-points) on 16 vCPUs (AMD EPYC), summing to 7.9 min.", "r²SCAN DFPT permittivity and Born charges with their ground state (4 atoms, 9×9×9 k-mesh, 14×14×14 k-mesh for the density and further k-points of its own for the field's response): 66 s on 4 vCPUs (Intel Xeon).", "phonopy, phonon spectrum and thermal properties from given force constants (4 atoms): 2 s on 4 vCPUs (AMD EPYC).", "phonopy, phonon density of states from given force constants (4 atoms): 2 s on 4 vCPUs (AMD EPYC).", "phonopy, phonon dispersion from given force constants (4 atoms): 2 s on 4 vCPUs (AMD EPYC).", "Together these used 2.4 vCPU-hours."]}}